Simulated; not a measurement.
{"formula": "La2SbO5F", "space_group": "P2_1/c", "property": "Mössbauer parameters", "of": {"nucleus": "121Sb"}, "method": {"name": "r²SCAN", "program": "dft", "known_error": "In our tests its isomer shifts missed 16 measured ones by 0.5 mm/s on average, and its quadrupole couplings missed 83 measured ones of various elements, three of them Sb's, by 10% in the median."}, "notes": ["The parameters are for atoms at rest. Velocities are for the γ ray of 37.13 keV. The coupling is eQVzz, for the ground level's tabulated quadrupole moment Q of −543 mb (Stone, IAEA, INDC(NDS)-0833, 2021).", "The isomer shift is against InSb, from the density at the nucleus by a straight line that is fitted to the measured shifts of 16 sites. In our tests that line put InSb itself at +0.47 mm/s, and not at zero. How well it ranks similar crystals hasn't been tested.", "Spin–orbit coupling is left out, which can move the gradients at and beside Sb. In our tests it moved some heavy elements' by next to nothing, and Bi's in Bi₂Se₃ by over half.", "The remaining notes are on the crystal's structure and ground state.", "The gap in r²SCAN is typically 20 to 30% too narrow, by our tests."], "structure": {"cell": {"a": 7.101, "b": 6.702, "c": 12.071, "beta": 122.01}, "sites": [["La", "4e", 0.0298, 0.2167, 0.411], ["La", "4e", 0.4098, 0.088, 0.286], ["Sb", "4e", 0.2902, 0.6454, 0.4289], ["O", "4e", 0.0103, 0.0696, 0.2103], ["O", "4e", 0.2322, 0.5528, 0.5642], ["O", "4e", 0.272, 0.5819, 0.9769], ["O", "4e", 0.3496, 0.7316, 0.2935], ["O", "4e", 0.378, 0.1487, 0.9278], ["F", "4e", 0.2219, 0.1164, 0.6441]], "relaxed_in": "r²SCAN", "starting_structure": "a guess, made by putting other elements into another crystal's structure, and relaxing or resizing it with learned potentials"}, "values": {"sites": {"Sb": {"isomer_shift_mm_per_s": 7.91, "quadrupole_coupling_mm_per_s": -2.81, "Vzz_1e21_V_per_m2": 6.4, "asymmetry": 0.12, "Vzz_axis": "at 56° to its shortest bond (to O)"}}}, "ground_state": {"method": "r²SCAN", "program": "dft", "energy_above_hull_meV_per_atom": 0, "magnetic_order": "none"}, "notes_on_the_results": {"notes": ["By Löwdin's projections, Sb's valence shell holds 0.98 s and 1.80 p electrons, of which the p orbital along the axis of Vzz holds 0.59 electrons, and the two across it 0.60 each on average. These counts move charge from anions to cations, so they compare only between sites with like neighbours, and to about 0.03 electron. In our tests an imbalance of under 0.2 electron followed the gradient poorly. In a few test crystals an s electron was worth about −19 mm/s of shift, and a p electron +1."]}, "run_times": {"this_property": ["r²SCAN single point with electric field gradients (36 atoms, 90 k-points): 15 s on 16 vCPUs (AMD EPYC).", "r²SCAN single point (36 atoms, 90 k-points): 28 s on 16 vCPUs (AMD EPYC).", "Together these used 11 vCPU-minutes."]}}